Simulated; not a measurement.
{"formula": "Ca7NbSi2N9", "space_group": "P2_1/m", "property": "Seebeck coefficient against doping and temperature", "of": {"carriers": "holes"}, "method": {"name": "Boltzmann equation at a constant relaxation time, on HSE06's bands with spin–orbit coupling, as our own script fitted them to its levels and r²SCAN's", "program": "The DFT code and BoltzTraP2 26.3.1", "known_error": "In our only tests with gaps over 1 eV in r²SCAN, on three oxides and TiCoSb, whose gaps reach 2.2 eV, it fell short of all 14 measured coefficients, typically by a third. Our checks add no k-points between the lines that a note describes, so a value can occasionally be off by several times what they show, above all where many bands cross near an edge, as in a supercell."}, "notes": ["Each mass is that of one parabolic band with as many holes and the same conductivity or Seebeck coefficient.", "While one sign of carrier conducts, the coefficient depends on how the relaxation time changes with energy, and not on its length. The second set of values has scattering in proportion to the density of states, which in doped crystals missed measurements by more, nearly always falling short, and sometimes had the wrong sign.", "The highest power factor is sought among the dopings of 10¹⁷ to 10²¹ per cm³ that give the coefficient the carriers' own sign, and leave the Fermi level within 0.5 eV of the gap.", "Doping only moves the Fermi level in the static crystal's bands, which is crude at 10²¹ per cm³. Phonon drag and polarons are left out, and whether the crystal can be so doped or so heated isn't calculated.", "The remaining notes are on the crystal's structure and ground state.", "The gap in r²SCAN is typically 20 to 30% too narrow, by our tests."], "caution": "Some of these results are doubtful; see the notes after them.", "values": {"net_doping_per_cm3": [1e+18, 1e+19, 1e+20, 1e+21], "seebeck_coefficient_microvolt_per_K": {"300 K": [610, 412, 220, 71], "600 K": [699, 501, 305, 126], "900 K": [747, 548, 351, 161]}, "seebeck_coefficient_with_scattering_by_density_of_states_microvolt_per_K": {"300 K": [563, 366, 172, 17], "600 K": [643, 445, 248, 69], "900 K": [694, 496, 298, 110]}, "seebeck_coefficient_by_axis_microvolt_per_K": {"best conducting": {"300 K": [614, 416, 224, 78], "600 K": [704, 506, 310, 129], "900 K": [748, 549, 352, 159]}, "second": {"300 K": [602, 404, 209, 47], "600 K": [679, 481, 284, 105], "900 K": [732, 534, 337, 152]}, "third": {"300 K": [null, null, null, 144], "600 K": [793, 595, 399, 210], "900 K": [831, 633, 435, 235]}}, "conductivity_over_relaxation_time_1e18_per_ohm_m_s": {"300 K": [0.021, 0.21, 2.0, 14], "600 K": [0.015, 0.15, 1.5, 11], "900 K": [0.011, 0.11, 1.1, 9.1]}, "conductivity_over_relaxation_time_by_axis_1e18_per_ohm_m_s": {"best conducting": {"300 K": [0.042, 0.42, 4.0, 30], "600 K": [0.031, 0.31, 3.0, 25], "900 K": [0.023, 0.23, 2.3, 19]}, "second": {"300 K": [0.021, 0.21, 2.0, 11], "600 K": [0.013, 0.13, 1.2, 8.6], "900 K": [0.0088, 0.088, 0.86, 6.7]}, "third": {"300 K": [null, null, null, 1.1], "600 K": [0.0011, 0.011, 0.11, 1.3], "900 K": [0.0013, 0.013, 0.13, 1.3]}}, "fermi_level_below_the_valence_band_top_eV": {"300 K": [-0.13, -0.07, 0.0, 0.11], "600 K": [-0.31, -0.19, -0.07, 0.08], "900 K": [-0.52, -0.34, -0.16, 0.04]}, "conductivity_mass_in_electron_masses": {"300 K": [1.3, 1.3, 1.4, 2.0], "600 K": [1.9, 1.9, 1.9, 2.5], "900 K": [2.5, 2.5, 2.6, 3.1]}, "seebeck_mass_in_electron_masses": {"300 K": [2.5, 2.5, 2.5, 2.4], "600 K": [2.5, 2.5, 2.5, 2.4], "900 K": [2.4, 2.4, 2.4, 2.3]}, "highest_power_factor_over_relaxation_time_1e10_W_per_m_K2_s": {"300 K": 11, "600 K": 20, "900 K": 24}, "doping_at_that_power_factor_per_cm3": {"300 K": 2e+20, "600 K": 5e+20, "900 K": 7e+20}, "seebeck_coefficient_at_that_power_factor_microvolt_per_K": {"300 K": 164, "600 K": 173, "900 K": 185}, "gap_of_these_bands_eV": 3.16}, "structure": {"cell": {"a": 6.022, "b": 9.885, "c": 8.964, "beta": 92}, "sites": [["Ca", "2e", 0.0902, 0.25, 0.1987], ["Ca", "4f", 0.0691, 0.5781, 0.1691], ["Ca", "4f", 0.2488, 0.078, 0.5049], ["Ca", "4f", 0.4321, 0.5558, 0.8336], ["Nb", "2e", 0.7204, 0.25, 0.438], ["Si", "2e", 0.324, 0.25, 0.938], ["Si", "2e", 0.5411, 0.25, 0.7223], ["N", "2e", 0.2467, 0.25, 0.7412], ["N", "2e", 0.4431, 0.25, 0.3332], ["N", "2e", 0.62, 0.25, 0.9158], ["N", "4f", 0.1155, 0.5986, 0.6575], ["N", "4f", 0.2327, 0.1007, 0.0181], ["N", "4f", 0.3664, 0.6098, 0.3695]], "relaxed_in": "r²SCAN", "starting_structure": "a calculated one from the Materials Project"}, "ground_state": {"method": "r²SCAN", "program": "dft", "energy_above_hull_meV_per_atom": 0, "magnetic_order": "none"}, "notes_on_the_results": {"notes": ["The bands are r²SCAN's, corrected by a fit to HSE06's own levels at 36 k-points. Near the edges the fit misses a point that is left out of it by about 4 meV, on average.", "The bands have a gap of 3.16 eV, against a gap of 2.41 eV in r²SCAN with spin–orbit coupling.", "Within 0.3 eV of their top, the valence bands have maxima at Γ (one valley), at the zone-boundary point k = (0, 0, 0.5) (one valley, 0.07 eV lower), at the zone-boundary point k = (0.5, 0, −0.5) (one valley, 0.14 eV lower) and at the zone-boundary point k = (0.5, 0, −0.5) (one valley, 0.24 eV lower). Here k is in the reciprocal axes of the conventional cell. Valleys with a barrier of under 15 meV between them count as one. Where two bands cross, the interpolation can make the crossing look like a valley.", "The sums count the calculated bands' states within 1.2 eV of the band edges, with BoltzTraP2's limit on the Fermi function's argument (fd._FD_XMAX) set to 60. For the second set, our script finds the mean squared velocity at each energy in bins of 0.005 meV, on up to eight randomly shifted k-meshes.", "BoltzTraP2 interpolated the bands from 737 k-points that symmetry leaves distinct, and misses further points near the edges by about 1 meV. The crystal's lattice planes lie up to 9.9 Å apart, so each k-point near a band edge was put on a line of 12 across the zone, at right angles to those planes. As a check, the sums were repeated with lines of half as many, and with a Fourier series that is smoother from one line to the next, each time with other random shifts. That changes the given tables of Seebeck coefficients and conductivities by 5% or less, with a coefficient's size taken as at least 86 μV/K and at most 500. Any that it changes by over 5%, or doesn't give, is null, as is an axis's coefficient wherever its conductivity is. So is any mass or power factor that rests on one, or itself changes by over 10%, or whose best doping isn't settled.", "The values without an axis are for grains of all orientations side by side. In so low a symmetry the axes are the conductivity's principal ones, which are found anew at each doping and temperature. It can conduct under 5% as well along the third as it does at best, so the coefficient there is of little use."]}, "run_times": {"this_property": ["r²SCAN+SOC single point with band energies, 10 runs (38 atoms, 24 k-points): from 21 s (bands at 5 k-points) to 1.8 min (bands at 47 k-points) on 16 vCPUs (AMD EPYC), summing to 12 min.", "Gaussian-process model of a hybrid's correction to the bands, 3 runs: 2 to 3 s each on 4 vCPUs (AMD EPYC), summing to 7 s.", "HSE06+SOC single point with band energies, 5 runs (38 atoms, 12 k-points, bands at 6 k-points, light settings): 5.6 to 7.2 min each on 8 vCPUs (AMD EPYC), summing to 32 min.", "r²SCAN+SOC single point with band energies, 9 runs (38 atoms, 24 k-points): from 84 s (bands at 53 k-points) to 5.2 min (bands at 52 k-points) on 16 vCPUs (Intel Xeon), summing to 26 min.", "BoltzTraP2, band interpolation and Boltzmann transport, 3 runs (38 atoms, 24 bands): from 18 s (737 irreducible k-points) to 21 s (617 irreducible k-points) on 4 vCPUs (AMD EPYC), summing to 57 s.", "BoltzTraP2, band interpolation and search for valleys (38 atoms, 24 bands, 268 irreducible k-points): 3 s on 4 vCPUs (AMD EPYC).", "Together these used 14 vCPU-hours."]}}